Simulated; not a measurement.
{"formula": "Sr3La2CoFe4O15", "space_group": "R-3m", "property": "Bader charges", "method": {"name": "r²SCAN+U (U = 2.3 eV on Co and 2.5 eV on Fe), with Bader's analysis of the density", "program": "our DFT code", "known_error": "In our tests on over 100 crystals, our DFT code's and VASP's mean charges of an element differed by 0.01 e in the median, and by about 0.3 e at most, in perchlorates, where our DFT code's match a calculation with all the electrons."}, "notes": ["A Bader charge is not an oxidation state: in a salt it's usually smaller, and in an alloy it also counts how the atoms share the space.", "Our own script averages the atoms' charges, and gives any maximum of the density on a bond between two like atoms of a non-metal or metalloid to those atoms.", "Electrons between the atoms, as in an electride, count as an atom's unless the density has a maximum there.", "The remaining notes are on the crystal's structure and ground state.", "r²SCAN+U can choose the wrong magnetic order, or give one to a crystal that really has none."], "caution": "The crystal's structure or ground state is in some doubt; see the notes after the results.", "values": {"mean_charges_e": {"Sr": 1.63, "La": 2.19, "Co": 1.62, "Fe": 1.96, "O": -1.25}, "mean_basin_volumes_Å3": {"Sr": 15.2, "La": 17.4, "Co": 7.0, "Fe": 6.7, "O": 11.6}}, "structure": {"cell": {"a": 5.464, "c": 33.501}, "sites": [["Sr", "3a", 0, 0, 0], ["Sr", "6c", 0, 0, 0.1989], ["La", "6c", 0, 0, 0.4019], ["Co", "3b", 0, 0, 0.5], ["Fe", "6c", 0, 0, 0.1012], ["Fe", "6c", 0, 0, 0.3], ["O", "9e", 0.5, 0, 0], ["O", "18h", 0.1629, 0.8371, 0.5347], ["O", "18h", 0.1665, 0.8335, 0.733]], "relaxed_in": "r²SCAN+U (U = 2.3 eV on Co and 2.5 eV on Fe)", "starting_structure": "a calculated one from the Materials Project"}, "ground_state": {"method": "r²SCAN+U", "program": "our DFT code", "energy_above_hull_meV_per_atom": 8, "magnetic_order": "ferromagnetic"}, "notes_on_the_results": {"notes": ["The remaining notes are on the crystal's structure and ground state.", "The Co and Fe ions lie on a symmetry axis and, by a rough count from the net moment, may have their d level partly filled, and no run started from a Jahn–Teller distortion that alternates from ion to ion. So r²SCAN+U could have missed a gap that needs such a distortion, or an order of the orbitals or charges.", "The crystal comes out as a metal with its U, which suits insulators: a U favours moments, and an order of charges or orbitals that would open a gap can be missed."]}, "run_times": {"this_property": ["Our DFT code, r²SCAN+U single point with Bader charges (25 atoms, 392 k-points, spin-polarised): 67 s on 16 vCPUs (AMD EPYC)."]}}